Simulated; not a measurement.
{"formula": "KTl2MnBr6", "space_group": "P-1", "property": "magnetic ordering temperature, exchange couplings and magnons", "method": {"name": "r²SCAN+U+rVV10 (U = 1.7 eV on Mn) fit to collinear orders' energies, with a classical Monte Carlo", "program": "The DFT code and UppASD 6.0.2", "known_error": "On oxides and fluorides with a U it was mostly too low, and came within a quarter of the measured ordering temperature for 7 of 9 in our first test but only 1 of 11 in a second, where it gave 0.1 to 2 times the measured one, and it was far too high for a ferromagnetic iodide."}, "notes": ["These values belong to the calculated collinear order, which may well not be the real one, and another order would have others.", "The couplings are from the energies of collinear orders, with the relaxed crystal held. 18 runs were made, in cells of up to 40 atoms. The k-meshes have 18 to 32 points.", "The Curie–Weiss temperature is much rougher than an ordering temperature, and can have the wrong sign where couplings compete.", "A coupling's neighbours are the number of such pairs that an atom of its first site has, on average.", "With the same couplings, quantum spins S would have mean-field and Curie–Weiss temperatures (S + 1)/S times as large as these classical ones.", "With a U the couplings and magnons may still be too strong. Classical spins order too low, which can hide that in the temperature.", "The values leave out spin–orbit coupling.", "The remaining notes are on the crystal's structure and ground state.", "In our tests on five chlorides and bromides, the gap in r²SCAN with a U was up to 1.5 eV too narrow.", "r²SCAN+U+rVV10 can choose the wrong magnetic order, or give one to a crystal that really has none."], "caution": "Some of these results are doubtful; see the notes after them.", "values": {"curie_temperature_K": 5.9, "mean_field_temperature_K": 13, "curie_weiss_temperature_K": 13, "model_keeps_the_order": true, "magnon_bandwidth_meV": 3.1, "mean_spins_with_what_they_induce_μB": {"Mn": 4.0}, "chief_couplings": [{"pair": "Mn–Mn", "distance_Å": 7.05, "neighbours": 2, "J_meV": 0.96}, {"pair": "Mn–Mn", "distance_Å": 7.17, "neighbours": 2, "J_meV": 0.57}, {"pair": "Mn–Mn", "distance_Å": 7.9, "neighbours": 2, "J_meV": 0.19}]}, "structure": {"cell": {"a": 7.055, "b": 7.165, "c": 8.434, "alpha": 94.23, "beta": 119.22, "gamma": 112.46}, "sites": [["K", "1a", 0, 0, 0], ["Tl", "2i", 0.5044, 0.2803, 0.7483], ["Mn", "1g", 0, 0.5, 0.5], ["Br", "2i", 0.1074, 0.3689, 0.8221], ["Br", "2i", 0.0341, 0.8236, 0.6634], ["Br", "2i", 0.4507, 0.7025, 0.6314]], "relaxed_in": "r²SCAN+U+rVV10 (U = 1.7 eV on Mn)", "starting_structure": "a calculated one from the Alexandria database"}, "ground_state": {"method": "r²SCAN+U+rVV10", "program": "dft", "energy_above_hull_meV_per_atom": 94, "magnetic_order": "ferromagnetic", "kind_of_order_is_decided_in_this_method": false}, "notes_on_the_results": {"notes": ["They are fitted to E = −Σ J e·e over pairs of unit vectors, so a positive J favours parallel spins. There are 6 couplings, out to 8.4 Å, which take in those of longer bonds. Of the couplings, 3 are too small to tell from none, and taken as none. The fit misses the energies by 0.14 meV per spin, where those energies span 3.3 meV per spin. So large a misfit could hide weak couplings that matter, so the results are rough.", "All of one atom's couplings add up to: Mn +3.46 meV.", "In the model this order is stable against every small turn, so no spiral, canting or other order lies lower.", "In one direction its order has next to no stiffness, since its layers or chains are hardly coupled or since couplings cancel, and a lone layer or chain of such spins never quite orders. So the Monte Carlo's figure is only an estimate: the temperature at which the order spreads across the finite sample that was simulated, or across one of its layers. Whether and where the real crystal orders would depend on its anisotropy and on quantum fluctuations, which are left out.", "The magnons are from linear spin-wave theory without anisotropy, and some spins twist almost freely, at least in one direction, so no stiffness is given for the long waves.", "The remaining notes are on the crystal's structure and ground state.", "The crystal's relaxation moved far from the starting structure.", "The magnetic order is undecided, since the lowest states are too close to rank with confidence.", "The gap depends on the order: in r²SCAN+U+rVV10 and on the same k-points, another state, with opposed spins and no net moment, has a gap that is 0.09 eV wider."]}, "run_times": {"this_property": ["r²SCAN+U+rVV10 single point, 18 runs (spin-polarised): from 15 s (20 atoms, 32 k-points) to 65 s (40 atoms, 18 k-points) on 16 vCPUs (Intel Xeon), summing to 8.9 min.", "UppASD, classical Heisenberg Monte Carlo temperature scan with the model's ground state and spin waves (1 spin and 3 couplings per cell, supercells of some thousands of spins): 15 s on 16 vCPUs (AMD EPYC).", "Together these used 2.5 vCPU-hours."]}}